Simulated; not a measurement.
{"formula": "Gd2NBr3", "space_group": "P-1", "property": "infrared spectrum", "method": {"name": "r²SCAN+rVV10, from the harmonic vibrations at Γ and the Born charges, with those charges from Berry phases, and with the electronic permittivity in HSE06", "program": "dft", "known_error": "In our tests of r²SCAN on 200 measured infrared and Raman lines of 41 crystals, half of the frequencies were within 1.6% and nine in ten within 7%, soft ones worst, but no intensity was compared with a measurement; none of those tests was on a magnet."}, "notes": ["By symmetry, the optical modes are 36Ag, seen in Raman spectra alone; and 33Au, seen in infrared spectra alone.", "Only a few kinds of bond are examined in naming a mode's motion, so it may also stretch others.", "The lines are at their harmonic, transverse frequencies. Stability away from Γ wasn't calculated. Intensities are areas, averaged over directions and for a mole of the formula as it's written. A relative one has the largest as 100, and is null where symmetry forbids the line. Only the main shares of the kinetic energy are given.", "The remaining notes are on the crystal's structure and ground state.", "The gap of a halide in r²SCAN+rVV10 is typically 25 to 35% too narrow, by our tests.", "r²SCAN+rVV10 can choose the wrong magnetic order, or give one to a crystal that really has none."], "caution": "Some of these results are doubtful; see the notes after them.", "values": {"infrared_active_lines": 33, "strongest_line_cm-1": 406, "its_intensity_km_per_mol": 1165, "total_intensity_km_per_mol": 3193, "highest_polar_longitudinal_frequency_cm-1": 601, "lines": [{"frequency_cm-1": 36, "symmetry": "Ag", "relative_intensity": null, "raman_active": true, "kinetic_energy": "Br 61%, Gd 38%"}, {"frequency_cm-1": 39, "symmetry": "Ag", "relative_intensity": null, "raman_active": true, "kinetic_energy": "Br 56%, Gd 43%"}, {"frequency_cm-1": 39, "symmetry": "Au", "relative_intensity": 0, "raman_active": false, "kinetic_energy": "Br 86%"}, {"frequency_cm-1": 52, "symmetry": "Au", "relative_intensity": 0, "raman_active": false, "kinetic_energy": "Br 74%, Gd 26%"}, {"frequency_cm-1": 58, "symmetry": "Ag", "relative_intensity": null, "raman_active": true, "kinetic_energy": "Br 71%, Gd 28%"}, {"frequency_cm-1": 60, "symmetry": "Au", "relative_intensity": 0, "raman_active": false, "kinetic_energy": "Gd 58%, Br 41%"}, {"frequency_cm-1": 62, "symmetry": "Ag", "relative_intensity": null, "raman_active": true, "kinetic_energy": "Gd 55%, Br 43%"}, {"frequency_cm-1": 67, "symmetry": "Ag", "relative_intensity": null, "raman_active": true, "kinetic_energy": "Br 79%, Gd 20%"}, {"frequency_cm-1": 70, "symmetry": "Au", "relative_intensity": 0, "raman_active": false, "kinetic_energy": "Br 86%"}, {"frequency_cm-1": 72, "symmetry": "Ag", "relative_intensity": null, "raman_active": true, "kinetic_energy": "Br 65%, Gd 35%"}, {"frequency_cm-1": 74, "symmetry": "Au", "relative_intensity": 3, "raman_active": false, "kinetic_energy": "Br 60%, Gd 39%"}, {"frequency_cm-1": 75, "symmetry": "Au", "relative_intensity": 2, "raman_active": false, "kinetic_energy": "Br 52%, Gd 47%"}, {"frequency_cm-1": 76, "symmetry": "Ag", "relative_intensity": null, "raman_active": true, "kinetic_energy": "Br 79%, Gd 21%"}, {"frequency_cm-1": 81, "symmetry": "Ag", "relative_intensity": null, "raman_active": true, "kinetic_energy": "Br 75%, Gd 25%"}, {"frequency_cm-1": 82, "symmetry": "Au", "relative_intensity": 0, "raman_active": false, "kinetic_energy": "Br 75%, Gd 24%"}, {"frequency_cm-1": 87, "symmetry": "Ag", "relative_intensity": null, "raman_active": true, "kinetic_energy": "Br 80%, Gd 20%"}, {"frequency_cm-1": 89, "symmetry": "Au", "relative_intensity": 1, "raman_active": false, "kinetic_energy": "Br 51%, Gd 47%"}, {"frequency_cm-1": 89, "symmetry": "Ag", "relative_intensity": null, "raman_active": true, "kinetic_energy": "Br 73%, Gd 26%"}, {"frequency_cm-1": 90, "symmetry": "Ag", "relative_intensity": null, "raman_active": true, "kinetic_energy": "Br 72%, Gd 27%"}, {"frequency_cm-1": 91, "symmetry": "Au", "relative_intensity": 0, "raman_active": false, "kinetic_energy": "Br 80%, Gd 19%"}, {"frequency_cm-1": 95, "symmetry": "Au", "relative_intensity": 4, "raman_active": false, "kinetic_energy": "Br 74%, Gd 26%"}, {"frequency_cm-1": 97, "symmetry": "Ag", "relative_intensity": null, "raman_active": true, "kinetic_energy": "Gd 61%, Br 38%"}, {"frequency_cm-1": 99, "symmetry": "Au", "relative_intensity": 0, "raman_active": false, "kinetic_energy": "Br 63%, Gd 36%"}, {"frequency_cm-1": 102, "symmetry": "Au", "relative_intensity": 2, "raman_active": false, "kinetic_energy": "Br 72%, Gd 27%"}, {"frequency_cm-1": 103, "symmetry": "Ag", "relative_intensity": null, "raman_active": true, "kinetic_energy": "Gd 61%, Br 39%"}, {"frequency_cm-1": 106, "symmetry": "Ag", "relative_intensity": null, "raman_active": true, "kinetic_energy": "Br 63%, Gd 37%"}, {"frequency_cm-1": 106, "symmetry": "Au", "relative_intensity": 1, "raman_active": false, "kinetic_energy": "Br 64%, Gd 36%"}, {"frequency_cm-1": 111, "symmetry": "Ag", "relative_intensity": null, "raman_active": true, "kinetic_energy": "Br 64%, Gd 35%"}, {"frequency_cm-1": 112, "symmetry": "Au", "relative_intensity": 0, "raman_active": false, "kinetic_energy": "Br 66%, Gd 34%"}, {"frequency_cm-1": 114, "symmetry": "Ag", "relative_intensity": null, "raman_active": true, "kinetic_energy": "Br 67%, Gd 32%"}, {"frequency_cm-1": 116, "symmetry": "Au", "relative_intensity": 2, "raman_active": false, "kinetic_energy": "Br 63%, Gd 36%"}, {"frequency_cm-1": 119, "symmetry": "Au", "relative_intensity": 2, "raman_active": false, "kinetic_energy": "Br 77%, Gd 22%"}, {"frequency_cm-1": 121, "symmetry": "Ag", "relative_intensity": null, "raman_active": true, "kinetic_energy": "Br 71%, Gd 28%"}, {"frequency_cm-1": 122, "symmetry": "Au", "relative_intensity": 1, "raman_active": false, "kinetic_energy": "Br 53%, Gd 46%"}, {"frequency_cm-1": 125, "symmetry": "Ag", "relative_intensity": null, "raman_active": true, "kinetic_energy": "Br 72%, Gd 28%"}, {"frequency_cm-1": 128, "symmetry": "Au", "relative_intensity": 1, "raman_active": false, "kinetic_energy": "Br 55%, Gd 45%"}, {"frequency_cm-1": 129, "symmetry": "Ag", "relative_intensity": null, "raman_active": true, "kinetic_energy": "Br 65%, Gd 34%"}, {"frequency_cm-1": 130, "symmetry": "Au", "relative_intensity": 1, "raman_active": false, "kinetic_energy": "Br 50%, Gd 50%"}, {"frequency_cm-1": 134, "symmetry": "Ag", "relative_intensity": null, "raman_active": true, "kinetic_energy": "Br 67%, Gd 33%"}, {"frequency_cm-1": 134, "symmetry": "Ag", "relative_intensity": null, "raman_active": true, "kinetic_energy": "Br 53%, Gd 47%"}, {"frequency_cm-1": 136, "symmetry": "Au", "relative_intensity": 3, "raman_active": false, "kinetic_energy": "Br 74%, Gd 26%"}, {"frequency_cm-1": 139, "symmetry": "Ag", "relative_intensity": null, "raman_active": true, "kinetic_energy": "Br 67%, Gd 33%"}, {"frequency_cm-1": 141, "symmetry": "Ag", "relative_intensity": null, "raman_active": true, "kinetic_energy": "Br 79%, Gd 21%"}, {"frequency_cm-1": 143, "symmetry": "Au", "relative_intensity": 0, "raman_active": false, "kinetic_energy": "Br 69%, Gd 31%"}, {"frequency_cm-1": 147, "symmetry": "Au", "relative_intensity": 4, "raman_active": false, "kinetic_energy": "Br 66%, Gd 34%"}, {"frequency_cm-1": 148, "symmetry": "Ag", "relative_intensity": null, "raman_active": true, "kinetic_energy": "Br 73%, Gd 27%"}, {"frequency_cm-1": 153, "symmetry": "Ag", "relative_intensity": null, "raman_active": true, "kinetic_energy": "Br 68%, Gd 32%"}, {"frequency_cm-1": 158, "symmetry": "Au", "relative_intensity": 1, "raman_active": false, "kinetic_energy": "Br 52%, Gd 48%"}, {"frequency_cm-1": 161, "symmetry": "Ag", "relative_intensity": null, "raman_active": true, "kinetic_energy": "Gd 80%, Br 20%"}, {"frequency_cm-1": 164, "symmetry": "Au", "relative_intensity": 2, "raman_active": false, "kinetic_energy": "Br 75%, Gd 25%"}, {"frequency_cm-1": 168, "symmetry": "Au", "relative_intensity": 2, "raman_active": false, "kinetic_energy": "Br 68%, Gd 32%"}, {"frequency_cm-1": 173, "symmetry": "Ag", "relative_intensity": null, "raman_active": true, "kinetic_energy": "Br 61%, Gd 39%"}, {"frequency_cm-1": 177, "symmetry": "Au", "relative_intensity": 0, "raman_active": false, "kinetic_energy": "Gd 83%, Br 16%"}, {"frequency_cm-1": 180, "symmetry": "Ag", "relative_intensity": null, "raman_active": true, "kinetic_energy": "Br 62%, Gd 37%"}, {"frequency_cm-1": 190, "symmetry": "Au", "relative_intensity": 0, "raman_active": false, "kinetic_energy": "Gd 93%"}, {"frequency_cm-1": 194, "symmetry": "Ag", "relative_intensity": null, "raman_active": true, "kinetic_energy": "Gd 93%"}, {"frequency_cm-1": 207, "symmetry": "Ag", "relative_intensity": null, "raman_active": true, "kinetic_energy": "Gd 92%"}, {"frequency_cm-1": 387, "symmetry": "Ag", "relative_intensity": null, "raman_active": true, "kinetic_energy": "N 99%", "motion": "stretches Gd–N"}, {"frequency_cm-1": 406, "symmetry": "Au", "relative_intensity": 100, "raman_active": false, "kinetic_energy": "N 96%", "motion": "stretches Gd–N"}, {"frequency_cm-1": 411, "symmetry": "Ag", "relative_intensity": null, "raman_active": true, "kinetic_energy": "N 99%", "motion": "stretches Gd–N"}, {"frequency_cm-1": 414, "symmetry": "Au", "relative_intensity": 5, "raman_active": false, "kinetic_energy": "N 98%", "motion": "stretches Gd–N"}, {"frequency_cm-1": 438, "symmetry": "Ag", "relative_intensity": null, "raman_active": true, "kinetic_energy": "N 98%", "motion": "stretches Gd–N"}, {"frequency_cm-1": 488, "symmetry": "Ag", "relative_intensity": null, "raman_active": true, "kinetic_energy": "N 96%", "motion": "stretches Gd–N"}, {"frequency_cm-1": 490, "symmetry": "Au", "relative_intensity": 47, "raman_active": false, "kinetic_energy": "N 96%", "motion": "stretches Gd–N"}, {"frequency_cm-1": 519, "symmetry": "Au", "relative_intensity": 47, "raman_active": false, "kinetic_energy": "N 96%", "motion": "stretches Gd–N"}, {"frequency_cm-1": 524, "symmetry": "Au", "relative_intensity": 34, "raman_active": false, "kinetic_energy": "N 96%", "motion": "stretches Gd–N"}, {"frequency_cm-1": 590, "symmetry": "Ag", "relative_intensity": null, "raman_active": true, "kinetic_energy": "N 98%", "motion": "stretches Gd–N"}, {"frequency_cm-1": 598, "symmetry": "Au", "relative_intensity": 2, "raman_active": false, "kinetic_energy": "N 98%", "motion": "stretches Gd–N"}, {"frequency_cm-1": 645, "symmetry": "Ag", "relative_intensity": null, "raman_active": true, "kinetic_energy": "N 99%", "motion": "stretches Gd–N"}]}, "structure": {"cell": {"a": 8.231, "b": 8.338, "c": 10.264, "alpha": 107.25, "beta": 103.84, "gamma": 99.24}, "sites": [["Gd", "2i", 0.0725, 0.4182, 0.3566], ["Gd", "2i", 0.2002, 0.2571, 0.6742], ["Gd", "2i", 0.3443, 0.5789, 0.0596], ["Gd", "2i", 0.4073, 0.6601, 0.7291], ["N", "2i", 0.1529, 0.4773, 0.5934], ["N", "2i", 0.4023, 0.4721, 0.8521], ["Br", "2i", 0.035, 0.6394, 0.1731], ["Br", "2i", 0.0731, 0.0698, 0.3629], ["Br", "2i", 0.2237, 0.8167, 0.9113], ["Br", "2i", 0.2255, 0.2558, 0.1122], ["Br", "2i", 0.4291, 0.656, 0.4364], ["Br", "2i", 0.4546, 0.0547, 0.7418]], "relaxed_in": "r²SCAN+rVV10", "starting_structure": "a measured one from the Crystallography Open Database"}, "ground_state": {"method": "r²SCAN+rVV10", "program": "dft", "energy_above_hull_meV_per_atom": 0, "magnetic_order": "ferrimagnetic", "kind_of_order_is_decided_in_this_method": false}, "notes_on_the_results": {"notes": ["Those differ slightly, which adds to the error of any difference between the runs, and can by itself fail a check.", "The field's k-mesh was a little too coarse. So HSE06's response is corrected by half of the change that PBEsol shows from that mesh to a converged one, since HSE06's electronic permittivity changed by about that share in our tests. Uncorrected, the mean electronic permittivity is 4.08. In our tests HSE06's electronic permittivity was 5% below the measured one in MnO, and 7 to 25% below PBEsol+U's in four oxides.", "The Born charges, as means over directions and each element's atoms, are 3.58 for Gd, −3.35 for N and −1.27 for Br. A line's dipole needn't follow from the mean Born charges, since their principal values run from 2.35 to 4.49 for Gd, from −4.60 to −2.50 for N and from −2.26 to −0.56 for Br.", "The remaining notes are on the crystal's structure and ground state.", "The magnetic order is undecided, since the lowest states are too close to rank with confidence. Its opposed Gd moments are equal, as in an antiferromagnet, and it counts as ferrimagnetic only because no symmetry relates their sites."]}, "run_times": {"this_property": ["r²SCAN+rVV10 finite-difference Γ-point phonons with their ground state (24 atoms, 18 k-points, spin-polarised): 41 min on 16 vCPUs (Intel Xeon).", "r²SCAN+rVV10 single point with Berry-phase polarisation, 73 runs (24 atoms, 3×3×3 k-mesh, spin-polarised): 30 s to 2.0 min each on 16 vCPUs, summing to 77 min.", "HSE06 single point (24 atoms, 8 k-points, spin-polarised): 2.7 min on 16 vCPUs (Intel Xeon).", "HSE06 DFPT permittivity and Born charges with their ground state (24 atoms, 8 k-points, spin-polarised): 47 min on 32 vCPUs (Intel Xeon).", "PBEsol single point, 2 runs (24 atoms, spin-polarised): 13 s (18 k-points) and 71 s (80 k-points) on 16 vCPUs (Intel Xeon).", "PBEsol single point with band energies, 2 runs (24 atoms, 80 k-points, spin-polarised): 87 s (bands at 37 k-points) and 2.7 min (bands at 96 k-points) on 16 vCPUs (Intel Xeon).", "PBEsol DFPT permittivity and Born charges with their ground state (24 atoms, 8 k-points, spin-polarised): 8.1 min on 16 vCPUs (Intel Xeon).", "PBEsol DFPT permittivity and Born charges with their ground state (24 atoms, 36 k-points, further k-points of its own for the field's response, spin-polarised): 8.2 min on 16 vCPUs (Intel Xeon).", "Together these used 63 vCPU-hours."]}}